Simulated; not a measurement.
{"formula": "YThPt6", "space_group": "P4/mmm", "property": "plasma frequency and Fermi velocity", "method": {"name": "r²SCAN", "program": "The DFT code and BoltzTraP2 26.3.1", "known_error": "In our tests on 28 metals, its plasma frequencies missed the measured ones by 13% in the median and were mostly too high, most of all in the magnets Fe and FeSn, at 1.7 and 2.6 times the measured."}, "notes": ["BoltzTraP2 interpolated the bands from 16896 irreducible k-points. The sums over the Fermi surface are at 300 K, without spin–orbit coupling. The plasma frequency is Drude's, unscreened. All electrons are taken to have one mean free path λ, which isn't calculated. Correlations that make electrons heavier are left out."], "structure": {"cell": {"a": 4.164, "c": 8.276}, "sites": [["Y", "1a", 0, 0, 0], ["Th", "1b", 0, 0, 0.5], ["Pt", "1c", 0.5, 0.5, 0], ["Pt", "1d", 0.5, 0.5, 0.5], ["Pt", "4i", 0, 0.5, 0.2457]], "relaxed_in": "r²SCAN", "starting_structure": "a calculated one from the Alexandria database"}, "values": {"plasma_frequency_eV": 4.06, "rms_fermi_velocity_1e5_m_per_s": 5.51, "resistivity_times_mean_free_path_1e-16_ohm_m2": 20.5, "lowest_plasma_frequency_eV": 3.47, "highest_plasma_frequency_eV": 4.32, "resistivity_times_mean_free_path_along_best_axis_1e-16_ohm_m2": 19.1, "resistivity_times_mean_free_path_along_worst_axis_1e-16_ohm_m2": 24.0}, "ground_state": {"method": "r²SCAN", "program": "dft", "energy_above_hull_meV_per_atom": 0, "magnetic_order": "none"}, "notes_on_the_results": {"notes": ["The plasma frequency is 4.32 eV in the ab plane and 3.47 along c, with a root mean square of 4.06. On their own k-mesh, these sums have 0.37 states per eV and atom at the Fermi level.", "The resistivity times λ is 19.1 × 10⁻¹⁶ Ω m² in the ab plane and 24.0 along c, with a harmonic mean of 20.5."]}, "run_times": {"this_property": ["r²SCAN single point with band energies, 2 runs (8 atoms, 294 k-points): 21 s (bands at 65 k-points) and 24 s (bands at 147 k-points) on 4 vCPUs (Intel Xeon).", "r²SCAN single point with band energies, 31 runs (8 atoms, 294 k-points): from 9 s to 38 s (both of those: bands at 1,016 k-points) on 16 vCPUs, summing to 11 min.", "BoltzTraP2, band interpolation and Boltzmann transport, 5 runs (8 atoms, 6 bands): from 14 s (354 irreducible k-points) to 44 s (2,312 irreducible k-points) on 4 vCPUs (AMD EPYC), summing to 2.0 min.", "BoltzTraP2, band interpolation and Boltzmann transport, 2 runs (8 atoms, 6 bands): 3.5 min (6,095 irreducible k-points) and 21 min (16,896 irreducible k-points) on 32 vCPUs (AMD EPYC).", "Together these used 16 vCPU-hours."]}}